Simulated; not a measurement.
{"formula": "Tl2ZrTe3", "space_group": "P2_1/m", "property": "electric field gradients and quadrupole couplings", "method": {"name": "r²SCAN+rVV10", "program": "dft", "known_error": "In our tests on 74 crystals, 83 quadrupole couplings of various elements lay typically 10% from the measured ones, and within 25% four times in five, though small ones can be far off."}, "notes": ["The gradients are for atoms at rest. Vzz is the tensor's principal value of largest size. A coupling is the size of eQVzz/h, for the isotope's tabulated quadrupole moment Q (Stone, IAEA, INDC(NDS)-0833, 2021). A site's number counts its element's sites in the structure's order.", "Spin–orbit coupling is left out, which can move the gradients at and beside Tl and Te. In our tests it moved some heavy elements' by next to nothing, and Bi's in Bi₂Se₃ by over half.", "We haven't compared a gradient at Tl1 and Tl2 with measurement, so the known error doesn't cover it.", "The remaining notes are on the crystal's structure and ground state.", "The ground state's two gaps alone don't show whether spin–orbit coupling has inverted the bands."], "caution": "Some of these results are doubtful; see the notes after them.", "structure": {"cell": {"a": 8.409, "b": 4.187, "c": 11.319, "beta": 95.59}, "sites": [["Tl", "2e", 0.0688, 0.25, 0.1531], ["Tl", "2e", 0.7464, 0.25, 0.5008], ["Zr", "2e", 0.4069, 0.25, 0.8302], ["Te", "2e", 0.1152, 0.25, 0.6864], ["Te", "2e", 0.4393, 0.25, 0.2982], ["Te", "2e", 0.6994, 0.25, 0.0116]], "relaxed_in": "r²SCAN+rVV10", "starting_structure": "a calculated one, made by putting other elements into a structure from the Materials Project or the Crystallography Open Database and relaxing it with the learned potential PET-OMat"}, "values": {"sites": {"Tl1": {"Vzz_1e21_V_per_m2": -6.21, "asymmetry": 0.08}, "Tl2": {"Vzz_1e21_V_per_m2": 4.52, "asymmetry": 0.92}, "Zr": {"Vzz_1e21_V_per_m2": -1.99, "asymmetry": 0.45, "Vzz_axis": "at 40° to its shortest bond (to Te)", "isotope": "91Zr", "quadrupole_coupling_size_MHz": 8.48, "highest_NQR_line_MHz": 2.45}, "Te1": {"Vzz_1e21_V_per_m2": 11.9, "asymmetry": 0.86}, "Te2": {"Vzz_1e21_V_per_m2": 5.19, "asymmetry": 0.08}, "Te3": {"Vzz_1e21_V_per_m2": 3.43, "asymmetry": 0.96}}}, "ground_state": {"method": "r²SCAN+rVV10", "program": "dft", "energy_above_hull_meV_per_atom": 0, "magnetic_order": "none"}, "notes_on_the_results": {"notes": ["Where the asymmetry is near 1, Vzz's sign and axis say little.", "The remaining notes are on the crystal's structure and ground state.", "In r²SCAN+rVV10, a gap as narrow as this crystal's is often half the real one, or less."]}, "run_times": {"this_property": ["r²SCAN+rVV10 single point with electric field gradients (12 atoms, 100 k-points): 14 s on 16 vCPUs (AMD EPYC)."]}}